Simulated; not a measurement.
{"formula": "C22H24CuN4O4", "space_group": "P-1", "property": "band gap", "method": {"name": "HSE06, without phonons or spin–orbit coupling", "program": "dft", "known_error": "In our tests on nine magnetic oxides of copper, HSE06's gap was always wider than the measured one, by 1.4 eV on average."}, "notes": ["The least direct gap is taken within one spin.", "Excitations within a partly filled d shell can absorb light far below this gap.", "Coordinates of k are in the reciprocal axes of the conventional cell.", "The remaining notes are on the crystal's structure and ground state.", "r²SCAN binds monovalent Cu in oxides too weakly against divalent Cu and the metal, by about 0.1 eV for each Cu atom in our test against measurement. So it makes Cu₂O unstable against CuO and Cu, though the real one is stable.", "r²SCAN+rVV10 can choose the wrong magnetic order, or give one to a crystal that really has none."], "caution": "The crystal's structure or ground state is in some doubt; see the notes after the results.", "values": {"band_gap_eV": 3.92, "gap_type": "between opposite spins", "valence_top_at": "zone-boundary point k = (0.5, 0, 0.5)", "conduction_bottom_at": "Γ", "least_direct_gap_eV": 3.94, "least_direct_gap_at": "zone-boundary point k = (0, 0, 0.5)", "sizes_of_the_largest_moments_within_atomic_spheres_μB": {"Cu": 0.72}}, "structure": {"cell": {"a": 7.261, "b": 8.252, "c": 8.762, "alpha": 81.04, "beta": 84.85, "gamma": 73.98}, "sites": [["N", "2i", 0.2646, 0.86, 0.992], ["N", "2i", 0.4297, 0.2354, 0.9509], ["H", "2i", 0.0639, 0.7452, 0.4919], ["H", "2i", 0.1125, 0.3568, 0.539], ["H", "2i", 0.1367, 0.7337, 0.7468], ["H", "2i", 0.1794, -0.0145, 0.4884], ["H", "2i", 0.1672, 0.4782, 0.1281], ["H", "2i", 0.2346, 0.1491, 0.3541], ["H", "2i", 0.2917, 0.5791, 0.3385], ["H", "2i", 0.3052, 0.2514, 0.8947], ["H", "2i", 0.3674, 0.5196, 0.6021], ["H", "2i", 0.3681, 0.9359, 0.1814], ["H", "2i", 0.4153, 0.0069, 0.6653], ["H", "2i", 0.4661, 0.1803, 0.5397], ["Cu", "1a", 0, 0, 0], ["C", "2i", 0.0555, 0.1803, 0.7299], ["C", "2i", 0.0752, 0.2355, 0.5573], ["C", "2i", 0.2263, 0.102, 0.4778], ["C", "2i", 0.287, 0.6897, 0.7718], ["C", "2i", 0.3164, 0.4289, 0.1568], ["C", "2i", 0.3575, 0.7493, 0.8888], ["C", "2i", 0.388, 0.4851, 0.2741], ["C", "2i", 0.3964, 0.8631, 0.0857], ["C", "2i", 0.4173, 0.5721, 0.6916], ["C", "2i", 0.4235, 0.062, 0.5432], ["C", "2i", 0.4478, 0.3112, 0.0759], ["O", "2i", 0.0007, 0.045, 0.7712], ["O", "2i", 0.0938, 0.2643, 0.8243]], "relaxed_in": "r²SCAN+rVV10", "starting_structure": "a measured one from the Crystallography Open Database"}, "ground_state": {"method": "r²SCAN+rVV10", "program": "dft", "energy_above_hull_meV_per_atom": 148, "band_gap_eV": 1.86, "magnetic_order": "ferromagnetic", "kind_of_order_is_decided_in_this_method": false}, "notes_on_the_results": {"notes": ["The valence top is in the majority spin, and the conduction bottom in the other.", "The remaining notes are on the crystal's structure and ground state.", "Its volume ends 6% smaller than in the measured structure from which it began. The calculation leaves out thermal and zero-point expansion.", "The magnetic order is undecided, since the lowest states are too close to rank with confidence. The spins lie 7.3 Å or more apart and hardly couple, so they would be paramagnetic at all but the lowest temperatures."]}, "run_times": {"this_property": ["HSE06 single point with band energies (55 atoms, 18 k-points, bands at 6 k-points, spin-polarised): 96 s on 16 vCPUs (AMD EPYC)."]}}